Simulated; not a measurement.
{"formula": "BaCu6Ge2S8", "space_group": "Pbcm", "property": "point defect", "of": {"defect": "K on Ba's site"}, "method": {"name": "HSE06 supercell at one k-point, with the atoms held where r²SCAN left them after a search in PBEsol, and corrected for its size", "program": "VASP 6.6.1, with our DFT code for the band gap and the permittivities, and pydefect 0.10.1 for the correction"}, "notes": ["Charges from +1 to −1 were calculated, in a supercell of 136 atoms whose images lie 12.2 Å apart. There, at one mean-value k-point, away from Γ, VASP relaxed eight defect structures with PBEsol, and then, with r²SCAN, the best at each charge that the defect held. A relaxation stops, often at its first step in the second functional, once it is predicted to gain under 4 meV more in the first or 8 meV in the second, and that gain is counted. One that runs out of steps may have up to 50 meV left. The size correction (after Kumagai and Oba) uses a static permittivity of 11.2 to 12.6 by axis.", "Only the nearest neighbours are listed, so longer bonds may be left out.", "A shallow level's depth isn't the hybrid's own, since the model takes its mass and permittivity from the study in r²SCAN.", "The remaining notes are on the crystal's structure and ground state.", "r²SCAN puts Cu's and Ag's filled d levels too high, so such a compound's gap is typically 0.6 to 1.1 eV too narrow, and can close."], "caution": "Some of these results are doubtful; see the notes after them.", "structure": {"cell": {"a": 6.109, "b": 11.979, "c": 17.485}, "sites": [["Ba", "4d", 0.0693, 0.2281, 0.25], ["Cu", "8e", 0.0517, 0.0042, 0.6285], ["Cu", "8e", 0.4424, 0.5926, 0.5469], ["Cu", "8e", 0.4924, 0.2059, 0.1247], ["Ge", "4c", 0.0082, 0.25, 0], ["Ge", "4d", 0.4566, 0.9573, 0.25], ["S", "4d", 0.1903, 0.4962, 0.25], ["S", "4d", 0.4219, 0.7716, 0.25], ["S", "8e", 0.2251, 0.63, 0.0556], ["S", "8e", 0.2285, 0.1656, 0.584], ["S", "8e", 0.3128, 0.0269, 0.1404]], "relaxed_in": "r²SCAN", "starting_structure": "a calculated one from the Materials Project"}, "values": {"host_band_gap_eV": 2.09, "stable_charges": [0, -1], "transition_levels": [{"charges": "0/-1", "above_valence_band_eV": 0.09, "below_conduction_band_eV": 2.0, "kind": "shallow acceptor"}]}, "ground_state": {"method": "r²SCAN", "program": "our DFT code", "energy_above_hull_meV_per_atom": 24, "magnetic_order": "none"}, "notes_on_the_results": {"notes": ["VASP then ran HSE06 on two of the defect's structures and on the perfect cell, with the atoms held. Those are the states that were stable in r²SCAN or might become so, and the hybrid hasn't tested any other charge. The valence-band top is the perfect cell's highest level, moved by r²SCAN's step from its k-point to the true top, and the gap of 2.1 eV is HSE06's by our DFT code.", "As the Fermi level rises through the gap, the defect's charge goes from 0 to −1. (0/−1) is shallow: no deeper state of its hole was found, and a hydrogen-like model with a calculated band mass of 0.91 free-electron masses binds it by roughly 0.09 eV. No positive state was found to be stable in the gap.", "Counting from the valence-band top, the study from r²SCAN's energies, in the same gap, has (0/−1) shallow, about 0.09 eV from the valence-band top by a hydrogen-like model.", "At a charge of −1, it has 8 S at 3.01 to 3.47 Å and 4 Cu at 3.35 to 3.59 Å, where Ba had 8 S at 3.05 to 3.42 Å and 4 Cu at 3.40 to 3.58 Å.", "In HSE06 some of the charge is in a band at a charge of 0, so that state is left out.", "These further numbers aren't settled. A state at a charge of 0 isn't counted, since some of the charge is in a band. If it is counted, then by HSE06's own states, at 0 and −1, (0/−1) lies 0.10 eV above the valence-band top. The energy of so spread a hole depends on the cell. At its one k-point, the perfect crystal's highest filled level lies 0.07 eV below the valence-band top, and the hole gains up to 0.05 eV by exchange with itself."], "on_the_method": {"known_error": "Only two deep acceptors' levels were checked, which were 0.06 and 0.13 eV deeper than measured."}}, "run_times": {"this_property": ["Our DFT code, r²SCAN single point (68 atoms, 8 k-points): 21 s on 16 vCPUs (AMD EPYC).", "Our DFT code, HSE06 single point with band energies (68 atoms, 4 k-points, bands at 3 k-points): 11 min on 32 vCPUs (AMD EPYC).", "Our DFT code, r²SCAN single point with band energies (68 atoms, 20 k-points, bands at 4 k-points): 33 s on 16 vCPUs (AMD EPYC).", "Our DFT code, r²SCAN DFPT Γ-point phonons, permittivity and Born charges with their ground state (68 atoms, 24 k-points, further k-points of its own for the field's response): 22 min on 16 vCPUs (AMD EPYC).", "pydefect, finite-size charge corrections, 8 runs: 2 to 3 s each on 4 vCPUs, summing to 17 s.", "Its runs, timed or not, include those on the perfect crystal, and the semilocal search for the defect's structures."]}}